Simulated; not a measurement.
{"formula": "K2Pt(NO2)3Cl3", "space_group": "P2_1/m", "property": "refractive index and optical absorption", "method": {"name": "r²SCAN by independent particles, moved to HSE06's gap, without excitons, local fields, phonons or spin–orbit coupling", "program": "dft", "known_error": "In our tests on 54 crystals with direct gaps over 1.2 eV, it missed the refractive index measured below the gap by 3% on average, while Abbe numbers were about a quarter too high, and absorption near the edge was often only half the measured."}, "notes": ["If p, d or f levels of Pt form a band edge, spin–orbit coupling mixes them, which can brighten a weak or forbidden transition, though not one that parity forbids.", "If this gap lies between the filled and the empty d levels of Pt, excitations within that shell can absorb light far below it.", "The onsets share the error of HSE06's gap. We have no test on such crystals, and in our tests on nine compounds of Pd, Pt or Ir without moments, none an oxide, fluoride or chloride, HSE06 missed the measured gap by 0.3 eV on average, either way.", "Coordinates of k are in the reciprocal axes of the conventional cell.", "The remaining notes are on the crystal's structure and ground state.", "In our tests on compounds of Rh, Ir, Pd, Pt or Au with oxygen or a halogen, the gap in r²SCAN was typically 30 to 50% narrower than HSE06's, which may itself be too wide."], "values": {"refractive_index_at_long_wavelengths": 1.91, "electronic_permittivity": 3.63, "refractive_index_at_589_nm": 1.99, "refractive_index_at_589_nm_by_polarisation": {"along b": 1.94, "at 23° from a": 1.95, "at 12° from c": 2.09}, "birefringence_at_long_wavelengths": 0.135, "birefringence_at_589_nm": 0.148, "abbe_number": 13, "onset_of_direct_absorption_at_1_per_μm_eV": 4.08, "onset_above_band_gap_eV": 0.01, "onset_of_direct_absorption_at_10_per_μm_eV": 4.2, "direct_absorption_at_589_nm_per_μm": 0, "efficiency_of_an_ideal_solar_cell_0.5_μm_thick_by_direct_absorption_percent": 0.0}, "measured": ["Measured on K2Pt(NO2)3Cl3 (phase not stated): refractive index 1.72 (single crystal, least principal value, isomer with one NO2-Cl trans pair).", "Measured on K2Pt(NO2)3Cl3 (phase not stated): refractive index 1.761 (single crystal, middle principal value, isomer with one NO2-Cl trans pair).", "Measured on K2Pt(NO2)3Cl3 (phase not stated): refractive index 1.74 (single crystal, least principal value, isomer with all NO2 trans to Cl)."], "structure": {"cell": {"a": 6.545, "b": 7.608, "c": 10.96, "beta": 100.12}, "sites": [["K", "2e", 0.1193, 0.25, 0.1151], ["K", "2e", 0.7048, 0.25, 0.463], ["Pt", "2e", 0.393, 0.25, 0.755], ["N", "2e", 0.5726, 0.25, 0.9316], ["N", "4f", 0.1995, 0.0559, 0.8005], ["Cl", "2e", 0.2058, 0.25, 0.5477], ["Cl", "4f", 0.3867, 0.5273, 0.3027], ["O", "2e", 0.4917, 0.25, 0.0237], ["O", "2e", 0.7589, 0.25, 0.9348], ["O", "4f", 0.1411, 0.0628, 0.9], ["O", "4f", 0.1477, 0.5611, 0.7255]], "relaxed_in": "r²SCAN", "starting_structure": "a calculated one from the Materials Project"}, "ground_state": {"method": "r²SCAN", "program": "dft", "energy_above_hull_meV_per_atom": 5, "magnetic_order": "none"}, "notes_on_the_results": {"notes": ["Every transition is moved up by 0.95 eV, which makes the least direct gap 4.08 eV, as in HSE06. That is also its band gap, to within 0.02 eV.", "The transition across r²SCAN's least direct gap, at the zone-boundary point k = (0, 0.5, 0.5), is weak: its Kane energy 2|p|²/m is 0.37 eV, as a mean over polarisations. Several states lie at each end, and the Kane energy is summed over those at one end. The first transition at that point whose mean Kane energy is 1 eV or more lies 0.28 eV higher.", "The polarisations' onsets lie close together: their spread, from where one reaches 1 per μm to where all do, is 0.07 eV.", "Up to 11 eV, the mean ε₂, smoothed, has peaks of 10 at 4.5 eV, 3.6 at 6.6 eV and 1.6 at 7.6 eV."]}, "run_times": {"this_property": ["HSE06 single point with band energies (30 atoms, 12 k-points, bands at 8 k-points): 46 s on 16 vCPUs (AMD EPYC).", "r²SCAN single point with independent-particle optics, 2 runs (30 atoms, 36 k-points): 22 s (1 k-point for the optics, 62 empty bands) and 4.5 min (117 empty bands) on 16 vCPUs (AMD EPYC).", "Together these used 90 vCPU-minutes."]}}